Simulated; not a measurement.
{"formula": "V2F7", "space_group": "P2_1", "property": "magnetic ground state among collinear orders", "method": {"name": "r²SCAN+U (U = 1 eV on V)", "program": "dft", "known_error": "On oxides and halides with a U in our tests, it told rightly whether a magnet has a net moment or is an antiferromagnet in 158 of 184, missed measured ordered moments by 0.3 μB on average, and gave an order to 10 of 11 that really have none. Its competing phases and elements may have used any of our builds. Put on one zero, their energies agreed within 0.13 meV per atom in nine of ten, but about one magnetic run in fifty ended in another state."}, "notes": ["The moments are spins alone, and a site's is that within a sphere whose radius is about 0.4 of its atom's shortest bond.", "A label such as V1 counts that element's sites, in the structure's order.", "In our tests on five chlorides and bromides, the gap in r²SCAN with a U was up to 1.5 eV too narrow. We have tested no fluoride, whose gap may be several eV too narrow."], "caution": "Some of these results are doubtful; see the notes after them.", "values": {"magnetic_order": "antiferromagnetic", "kind_of_order_is_decided_in_this_method": true, "net_moment_μB_per_formula_unit": 0.0, "site_moments_μB": {"V1": [1.53, -1.53], "V2": [0.75, -0.75], "V3": [0.74, -0.74], "V4": [1.39, -1.39], "F1": [0.05, -0.05], "F10": [0.04, -0.04]}, "list_of_orders": [{"order": "the ground state's order (spins opposed in none of the V1–V4 pairs at 3.17 Å, all of the V4–V4 pairs at 3.57 Å, all of the V1–V2 pairs at 3.62 Å, none of the V2–V3 pairs at 3.62 Å, all of the V1–V2 pairs at 3.63 Å and none of the V3–V3 pairs at 3.66 Å)", "energy_meV_per_magnetic_atom": -3.6}, {"order": "spins opposed in none of the V1–V4 pairs at 3.17 Å, all of the V4–V4 pairs at 3.57 Å, all of the V1–V2 pairs at 3.62 Å, none of the V2–V3 pairs at 3.62 Å, all of the V1–V2 pairs at 3.63 Å and all of the V3–V3 pairs at 3.66 Å", "energy_meV_per_magnetic_atom": -2.6}, {"order": "spins opposed in none of the V1–V4 pairs at 3.17 Å, all of the V4–V4 pairs at 3.57 Å, all of the V1–V2 pairs at 3.62 Å, all of the V2–V3 pairs at 3.62 Å, all of the V1–V2 pairs at 3.63 Å and none of the V3–V3 pairs at 3.66 Å", "energy_meV_per_magnetic_atom": -2.3}, {"order": "parallel spins", "energy_meV_per_magnetic_atom": 0}, {"order": "spins opposed in none of the V1–V4 pairs at 3.17 Å, all of the V4–V4 pairs at 3.57 Å, none of the V1–V2 pairs at 3.62 Å, all of the V2–V3 pairs at 3.62 Å, none of the V1–V2 pairs at 3.63 Å and all of the V3–V3 pairs at 3.66 Å", "energy_meV_per_magnetic_atom": 5.5}]}, "structure": {"cell": {"a": 7.679, "b": 4.674, "c": 14.32, "beta": 97.37}, "sites": [["V", "2a", 0.082, -0.0031, 0.0995], ["V", "2a", 0.1964, 0.4995, 0.2909], ["V", "2a", 0.3154, -0.0061, 0.4828], ["V", "2a", 0.3295, 0.5, 0.9624], ["F", "2a", -0.0102, 0.1926, 0.694], ["F", "2a", 0.0603, 0.2343, 0.2113], ["F", "2a", 0.1006, 0.7356, 0.9847], ["F", "2a", 0.1318, 0.2986, 0.8883], ["F", "2a", 0.1795, 0.2641, 0.3997], ["F", "2a", 0.2155, 0.7322, 0.1777], ["F", "2a", 0.135, 0.7821, 0.4932], ["F", "2a", 0.2556, 0.2435, 0.0642], ["F", "2a", 0.3364, 0.7829, 0.3671], ["F", "2a", 0.3879, 0.3333, 0.2693], ["F", "2a", 0.3168, 0.2109, 0.5786], ["F", "2a", 0.3632, 0.712, 0.8649], ["F", "2a", 0.5264, 0.2186, 0.455], ["F", "2a", 0.4774, 0.7265, 0.051]], "relaxed_in": "r²SCAN+U (U = 1 eV on V)", "starting_structure": "a calculated one from the Materials Project"}, "ground_state": {"method": "r²SCAN+U", "program": "dft", "energy_above_hull_meV_per_atom": 66}, "notes_on_the_results": {"notes": ["By their coarse meshes of k-points, the list's energies can be several meV off.", "The crystal's relaxation moved far from the starting structure.", "Another structure of this formula, one from the Materials Project in space group Imma, lies 60 meV per atom below the crystal.", "Spins are parallel out to 3.17 Å, and opposed in all of the V4–V4 pairs at 3.57 Å and in all of the V1–V2 pairs at 3.62 Å. The pairs that F bridges at over 140° are V–F–V at 3.65 Å (141°) and 3.74 Å (146°), all parallel.", "This is the lowest state found from 65 collinear starts. The list's distances and energies, per V, are from rougher runs with fewer k-points, on the structure relaxed from parallel spins. With the full k-points, and relaxed only where that promised a gain, this state lies 3.6 meV per V below parallel spins. Relaxing this order promised next to no gain, so its structure is the one to which the parallel start relaxed. The list leaves out further states, from −2.2 up.", "The electrons with a U may settle in several states, and this is the lowest that a search found in this cell."]}}